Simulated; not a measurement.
{"formula": "UAu2In", "space_group": "Fm-3m", "property": "surface energy and work function", "of": {"face": "(1 1 1)", "terminations": ["In, with Au at 1.02 Å beneath it as cut", "Au, with U at 1.02 Å beneath it as cut"]}, "method": {"name": "r²SCAN on a slab", "program": "dft", "known_error": "In our r²SCAN tests on four faces of Fe and Ni, work functions were 0.25 to 1.0 eV too low, and Fe's mean surface energy matched measurement; other magnets' are untested."}, "notes": ["The slab was started in the crystal's magnetic order, and no other was tried at the face.", "Its f electrons can settle in other orbitals than the crystal's, which isn't checked directly. In our tests that moved a metal's surface energy by about 0.1 J/m², and made an oxide's far too high.", "The surface stress is rough: in our test on one face of a metal, it went from 0.8 to 1.9 N/m with the mesh and the thickness.", "The moments are sizes, for each element's outermost atoms, however deep those lie. Each is within a sphere whose radius is about 0.4 of its atom's shortest bond, so a change in that bond at the face changes the value by that alone.", "The slab's two sides differ, so its energy and stress are their means, and any pair of numbers is in the order of the terminations.", "The slab is bare and stoichiometric. A learned potential (PET-OMat) chose its cut and starting positions, from which r²SCAN relaxed it, with its middle held. A reconstruction may have been missed, and no other thickness was tried.", "The values leave out spin–orbit coupling.", "The remaining notes are on the crystal's structure and ground state.", "A partly filled 5f shell has several states in r²SCAN, and a calculation can end in one that is up to 0.1 eV per atom above the lowest, with another gap and another ranking of the magnetic orders. In our tests, r²SCAN's volumes for metals with moments on uranium ran from 4% too small to 7% too large.", "DFT can miss strong correlation in the 5f bands of uranium, so the real states at the Fermi level may be quite different.", "r²SCAN can give a metal moments that are too large, or that the real one lacks, and can choose the wrong order."], "caution": "Some of these results are doubtful; see the notes after them.", "values": {"mean_surface_energy_J_per_m2": 1.16, "work_function_eV": [4.35, 4.16], "mean_tensile_surface_stress_averaged_over_directions_N_per_m": 1.0, "outer_atoms_move_out_from_slab_middle_A": [{"In": -0.19}, {"Au": -0.26}], "moment_within_spheres_of_topmost_atoms_μB": [{"U": 2.59}, {"U": 2.57}], "their_moment_within_spheres_in_the_crystal_μB": [{"U": 2.48}, {"U": 2.48}]}, "structure": {"cell": {"a": 7.054}, "sites": [["U", "4a", 0, 0, 0], ["Au", "8c", 0.25, 0.25, 0.25], ["In", "4b", 0.5, 0.5, 0.5]], "relaxed_in": "r²SCAN", "starting_structure": "a measured one from the Crystallography Open Database", "slab": {"atoms": 24, "thickness_A": 12.2, "surface_cell": {"a": 4.94, "b": 8.72, "gamma": 90.0}}}, "ground_state": {"method": "r²SCAN", "program": "dft", "energy_above_hull_meV_per_atom": 0, "magnetic_order": "antiferromagnetic"}, "notes_on_the_results": {"notes": ["Those differ slightly, which adds to the error of any difference between the runs, and can by itself fail a check.", "The cut breaks 18.6 Au–In (3.05 Å), 13.9 Au–Au (3.50 to 3.59 Å), 13.9 U–In (3.50 to 3.59 Å) and 9.3 U–Au (3.05 Å) bonds per nm², for the two new faces together.", "Another cut of this face gives 1.13 J/m².", "The remaining notes are on the crystal's structure and ground state.", "The ground state's moments on uranium are the spins alone, without the orbital moments that spin–orbit coupling brings. The real moments on uranium, and their order, may be quite different, and in many such metals they vanish.", "In its magnetic order, a distortion strains the crystal by up to 1.8%, which is averaged out in the structure that is given.", "Spin–orbit coupling takes the ground state's density of states at the Fermi level from 0.58 to 0.69 per eV per atom."]}, "run_times": {"this_property": ["The learned potential PET-OMat, first guess at the structure, which DFT may not use (8 atoms): 9 s on 4 vCPUs (AMD EPYC).", "The learned potential PET-OMat, screening and relaxations of candidate slabs, 3 runs (at most 96 atoms): from 36 s (1 face) to 84 s (8 faces) on 16 vCPUs, summing to 2.6 min.", "r²SCAN relaxation in a fixed cell, 3 runs (spin-polarised, cell with vacuum, 4 steps): from 5.2 min (16 atoms, 64 k-points) to 22 min (24 atoms, 40 k-points) on 16 vCPUs (AMD EPYC), summing to 47 min.", "r²SCAN single point, 5 runs (spin-polarised): from 36 s (8 atoms, 1,232 k-points) to 5.0 min (24 atoms, 77 k-points, cell with vacuum) on 16 vCPUs (AMD EPYC), summing to 12 min.", "r²SCAN single point, 3 runs (spin-polarised): from 41 s (8 atoms, 1,210 k-points) to 27 min (24 atoms, 77 k-points, cell with vacuum) on 16 vCPUs (AMD EPYC), summing to 30 min.", "r²SCAN relaxation in a fixed cell, 2 runs (spin-polarised, cell with vacuum, 5 steps): 66 s (16 atoms, 64 k-points) and 6.9 min (24 atoms, 40 k-points) on 16 vCPUs (AMD EPYC).", "Together these used 27 vCPU-hours.", "These runs were for 5 cuts of its faces together."]}}